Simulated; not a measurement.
{"formula": "ThNi2P2", "space_group": "Pnma", "property": "optical response and colour of a metal", "method": {"name": "r²SCAN", "program": "dft", "known_error": "In our tests on 21 metals, its reflectance near 633 nm missed the measured one by 4 percentage points in the median, but by 19 to 28 in copper, TiN and AuAl₂, and in an earlier test by 38 in VN."}, "notes": ["The spectrum is that of independent particles, without local fields or spin–orbit coupling. The free electrons' damping isn't calculated, but taken as 0.1 eV. The transitions between bands are smeared by 0.1 eV, and their lifetimes, which would smooth peaks and dips, are left out.", "A reflectance is a flat surface's at normal incidence, and the colour is that of its mirror reflection in daylight. They and ε are means over polarisations. The film is free-standing and has that mean ε, and the sunlight is AM1.5G. The sphere is far smaller than the wavelength, and a value for a range is a mean over photon energy. The dip is the lowest clear local minimum from 390 to 750 nm, and its place is only rough.", "The lowest plasmon is taken as the first energy at which ε₁ rises through zero with an ε₂ under 2, or under 5 if that zero is sharp. The strongest peak of energy loss can lie far higher. Over 8 eV ε₁ often grazes zero, so the plasmon can be many eV wide, and another zero could have counted. Its energy hasn't been tested against measurement."], "caution": "The crystal's structure or ground state is in some doubt; see the notes after the results.", "values": {"unscreened_plasma_energy_of_free_electrons_eV": 2.69, "least_unscreened_plasma_energy_over_polarisations_eV": 2.31, "polarisation_of_plasmon_and_onset": "along b", "lowest_plasmon_eV": 17.45, "interband_onset_eV": null, "reflectance_percent": {"450 nm": 45, "550 nm": 43, "633 nm": 43, "650 nm": 44}, "permittivity_at_633_nm": {"ε1": 3.7, "ε2": 13}, "dip_in_reflectance": {"wavelength_nm": 600, "reflectance_percent": 41}, "interband_ε2": {"0.5 eV": 67, "0.75 eV": 33, "1 eV": 27, "1.25 eV": 23, "1.5 eV": 20, "2 eV": 13, "3 eV": 12, "5 eV": 8.6}, "colour_CIELAB": {"L*": 72, "a*": -1, "b*": -2, "C*": 2}, "sunlight_absorbed_by_an_opaque_piece_percent": 49, "daylight_through_a_10_nm_film_percent": 31, "width_of_hyperbolic_range_eV": 0.0, "absorption_of_a_small_sphere_in_water_um2_per_um3": {"400 to 700 nm": 15, "700 to 1350 nm": 6.9}, "mean_interband_ε2_from_800_to_2500_nm": 30}, "structure": {"cell": {"a": 8.335, "b": 3.902, "c": 9.744}, "sites": [["Th", "4c", 0.2414, 0.25, 0.1698], ["Ni", "4c", 0.0421, 0.25, 0.8794], ["Ni", "4c", 0.0824, 0.25, 0.4508], ["P", "4c", 0.3536, 0.25, 0.4501], ["P", "4c", 0.4731, 0.25, 0.8384]], "relaxed_in": "r²SCAN", "starting_structure": "a calculated one from the Materials Project"}, "ground_state": {"method": "r²SCAN", "program": "dft", "energy_above_hull_meV_per_atom": 0, "magnetic_order": "none"}, "notes_on_the_results": {"notes": ["The free electrons' plasma energy is 2.69 eV (2.6 along a, 3.0 along b and 2.3 along c). The plasmon is given for light polarised along b, where the crystal conducts best. That polarisation's ε₁ first rises through zero at 0.78 eV, but with an ε₂ of 31 that is too damped to count as a plasmon. The lowest zero that is sharp, or has little loss, is the plasmon at 17.45 eV.", "Up to 8 eV, the mean ε₂ of the transitions between bands has a local peak of 9.4 at 6.3 eV. For light polarised along b, the ε₂ of the transitions between bands is already over 1 at 0.3 eV, the lowest energy that is looked at, so no onset is given. A clear window, in which it stays under 1 just above the plasmon, is looked for only where the plasmon lies under 5 eV.", "At 633 nm, depending on the polarisation, it reflects 43% along a, 38% along b and 48% along c, a contrast of 10 points.", "The absorption of a small sphere of it in water has no strong, clear peak between 0.5 and 5 eV, but rises to 51 μm² per μm³ by 5 eV. The sphere's plasmon needs ε₁ near −3.5 and a small ε₂.", "From 0.79 eV to 1.77 eV, ε₁ is negative for one polarisation and positive for another, and that is the widest of several such stretches. But to count as hyperbolic it has to be larger in size than ε₂ in both, and no such range is 0.05 eV wide. Within that stretch it comes nearest at 1.65 eV, where ε is −3.3 + 16i along a, 2.5 + 11i along b and 0.83 + 20i along c.", "The remaining notes are on the crystal's structure and ground state.", "Learned potentials relaxed some other structures of this formula and put them higher, and DFT didn't calculate them, so one may still be lower."]}, "run_times": {"this_property": ["r²SCAN single point with independent-particle optics (20 atoms, 192 k-points, 183 empty bands, k·p interpolation between the k-points): 93 min on 4 vCPUs (AMD EPYC 9R45)."]}}